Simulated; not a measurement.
{"material": "amorphous Sn₅₇In₄₃ oxide", "nominal_atomic_percent": {"In": 15.44, "O": 64.09, "Sn": 20.47}, "how_its_cells_were_made": "The learned potential PET-MAD-S 1.6 cooled 6 melts of about 103 atoms (starting temperature 3400 to 4000 K) at 75 to 250 K/ps, with its pressure corrected to DFT's, to 45% of their starting temperature, and then to 300 K in a few ps. VASP, in r²SCAN+rVV10 without spin, then relaxed each glass's atoms and volume at 0 K. Springs kept the hot anions from pairing. So fast a quench leaves more disorder than a real glass has, and the composition may really crystallise or unmix.", "cell": "Number 1 of 6. One cell's values scatter about the glass's.", "atoms_in_the_cell": {"In": 16, "O": 66, "Sn": 21}, "structure": {"method": "A learned potential's quench, last relaxed in r²SCAN+rVV10 by our DFT code.", "cubic_cell_side_angstrom": 11.127, "positions_angstrom": {"In": [[5.39, 4.17, 8.0], [0.45, 6.45, 6.17], [6.19, 9.75, 6.51], [8.29, 5.62, 1.55], [0.52, 3.62, 8.01], [8.77, 6.07, 8.97], [9.7, 9.12, 0.72], [0.85, 6.45, 1.38], [2.94, 9.35, 6.78], [8.46, 10.11, 9.04], [0.05, 0.95, 10.39], [6.5, 4.35, 4.26], [3.05, 1.41, 7.89], [5.75, 1.25, 9.68], [3.36, 9.76, 10.29], [4.73, 5.28, 1.56]], "O": [[9.47, 6.56, 7.04], [3.93, 0.18, 3.05], [4.98, 0.9, 0.6], [6.85, 0.18, 8.08], [5.08, 4.52, 5.9], [10.92, 10.87, 4.95], [9.58, 7.96, 9.68], [9.74, 4.06, 8.68], [6.72, 7.87, 5.36], [2.58, 7.32, 2.36], [7.86, 3.33, 5.52], [10.41, 9.93, 7.85], [10.31, 2.58, 0.27], [5.89, 6.99, 1.52], [11.0, 8.13, 2.07], [2.14, 5.23, 4.74], [2.04, 1.78, 10.92], [10.54, 7.66, 4.9], [1.97, 0.1, 6.43], [3.1, 2.03, 4.69], [4.75, 8.44, 7.23], [7.06, 2.89, 8.42], [10.98, 4.47, 6.19], [8.29, 7.64, 1.08], [11.07, 10.05, 10.6], [7.93, 10.16, 11.09], [4.78, 5.75, 3.63], [1.21, 7.36, 10.66], [1.57, 4.52, 9.57], [7.93, 9.02, 7.33], [4.25, 2.85, 9.33], [7.69, 6.03, 3.64], [5.53, 2.53, 3.62], [1.65, 4.39, 1.28], [4.04, 3.14, 1.36], [6.92, 0.31, 5.09], [0.82, 1.53, 8.44], [2.38, 10.46, 0.92], [4.41, 10.51, 5.73], [8.29, 4.9, 10.69], [10.33, 5.22, 1.85], [9.3, 1.5, 6.57], [2.53, 3.34, 7.24], [5.2, 1.93, 6.57], [3.76, 5.39, 10.89], [3.8, 7.8, 9.79], [4.44, 8.43, 3.84], [9.28, 1.09, 9.42], [7.67, 1.28, 2.4], [1.73, 9.93, 3.61], [0.5, 2.06, 5.64], [1.97, 9.56, 8.66], [6.59, 4.23, 1.95], [9.8, 10.5, 2.38], [1.38, 1.71, 2.54], [4.15, 0.06, 8.98], [3.97, 5.77, 8.14], [6.72, 5.83, 8.33], [2.17, 7.76, 5.65], [8.83, 9.38, 4.49], [1.04, 6.95, 8.09], [9.94, 2.92, 3.38], [6.56, 8.38, 9.71], [4.66, 9.27, 0.8], [7.03, 2.31, 10.95], [6.75, 9.38, 2.6]], "Sn": [[8.01, 10.77, 3.32], [8.68, 7.91, 5.86], [0.28, 8.6, 9.16], [2.88, 3.6, 10.78], [3.34, 9.36, 2.37], [10.83, 9.27, 3.69], [9.88, 3.06, 5.31], [5.36, 7.24, 8.65], [0.03, 3.35, 1.9], [6.15, 2.25, 1.63], [3.19, 6.87, 4.23], [4.91, 0.99, 4.72], [7.28, 1.72, 6.78], [3.1, 1.18, 1.45], [6.3, 7.55, 3.45], [8.68, 2.98, 10.01], [2.49, 6.34, 9.43], [11.04, 0.42, 6.91], [1.5, 0.75, 4.37], [6.6, 8.71, 0.55], [3.27, 3.82, 5.51]]}}, "density": {"method": "The volume that VASP's r²SCAN+rVV10 gave after the learned potential's quench.", "known_error": "It was 4% from the measured density (root mean square) in 45 oxide glasses and dense films.", "g_per_cm3": 6.49}, "thermal_conductivity": {"method": "Calculated by the harmonic theory of Allen and Feldman, in r²SCAN+rVV10 without spin, by our plane-wave PAW DFT code. That relaxed the cell's atoms again at its volume, to 0.003 eV/Å, and found its force constants by perturbation theory, at 500 eV and Γ. They were interpolated to 4×4×4 wavevectors, with the long-ranged forces of the Born charges. A mode's diffusivity sums its couplings to the others by the heat flux, and we gave that sum's delta function a Gaussian's standard deviation of 0.99 meV, which is four spacings of the lower half of the modes. The modes have Bose–Einstein statistics, and the structure is frozen at every temperature. Anharmonicity, the long free paths of sound waves, any electrons' heat and a film's interfaces are left out.", "known_error": "It usually reads low, and it failed its check on films. For about 55 bulk oxide glasses at room temperature, it gave a median 0.8 of the measured value, and 0.65 to 1.1 for eight in ten. About a quarter of those were measured as diffusivities, which we multiplied by our own heat capacities. For 19 oxide and nitride films the median was 0.8 too, but that range was 0.5 to 1.6, and it predicted the changes between one laboratory's films no better than assuming none. In–Zn and In–Ga–Zn oxides read 0.45 to 0.75, and no oxide of Hf or Zr could be checked. Other temperatures are nearly unchecked, and the cold values can be much lower still, as Si₃N₄'s was at 100 K.", "at_300_k_w_per_m_k": 0.768, "along_x_y_and_z_at_300_k_w_per_m_k": [0.793, 0.754, 0.757], "by_temperature_w_per_m_k": {"100 K": 0.434, "150 K": 0.566, "200 K": 0.658, "250 K": 0.723, "300 K": 0.768, "400 K": 0.823, "500 K": 0.854, "600 K": 0.872}}, "dielectric_response": {"method": "Perturbation theory in r²SCAN+rVV10 by our DFT code, on a shifted 2×2×2 mesh, with the ions' part from the harmonic modes at Γ. One soft mode can dominate that part in a cell.", "known_error": "These weren't themselves checked against measurements. In 356 oxide cells both constants were a median 2% above those of a method in VASP, whose static constant erred by about 25% against measured oxides. That one was 1.6 to 1.8 times too high for five of nine films with much La or Zr, and only 0.4 to 0.6 of the four highest measured constants, those of Nb₂O₅, SrTa₂O₆, LaLuO₃ and a bismuth borate.", "electronic_dielectric_constant": 4.27, "static_dielectric_constant": 13.7, "mean_born_charges_e": {"In": 3.35, "O": -2.08, "Sn": 3.98}}, "notes_on_the_results": {"remarks": ["1 of the 6 melts showed Bragg peaks at first, and ended amorphous only when cooled again, faster."]}, "run_times": ["r²SCAN+rVV10 relaxation, perturbation theory with a field and Allen–Feldman sums in our DFT code (103 atoms): 768 s on 16 vCPUs (AMD EPYC)."]}